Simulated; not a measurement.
{"formula": "KLi6WO6", "space_group": "R-3m", "property": "relaxed structure and formation energy", "method": {"name": "r²SCAN+U (U = 3 eV on W)", "program": "dft", "known_error": "On oxides and halides with a U in our tests, it missed measured formation enthalpies by 0.03 eV per atom and volumes by 1% on average. Its competing phases and elements may have used any of our builds. Put on one zero, their energies agreed within 0.13 meV per atom in nine of ten, but about one magnetic run in fifty ended in another state."}, "notes": ["A learned potential took the relaxation's first steps, and DFT finished it. No distortion of lower symmetry was looked for, except any that an order of spins or orbitals brings, so the crystal may be unstable against one.", "The values with spin–orbit coupling rest on a further run, with no atom moved and the spins started along c. All the others leave it out.", "The hull is built from a list of measured and predicted phases of these elements, in the same method. Most of those were relaxed by a learned potential and then loosely by DFT, which in a few left the potential's cell as it was.", "The energies of the metals with a U, and of O₂, F₂ and Cl₂, each have a shift that is fitted to measured formation enthalpies.", "The formation energy is relative to bcc K, bcc Li, W's fitted energy and O₂'s fitted energy.", "Our list of phases has no other structure of this formula, so none was compared.", "The formation energy isn't corrected for spin–orbit coupling.", "The gap in r²SCAN+U may be too narrow, but a U on Mo or W can also open a gap in a crystal that is really a metal.", "The magnetic orders were compared without spin–orbit coupling, which is strong on W, and can change which is lowest.", "r²SCAN+U can choose the wrong magnetic order, or give one to a crystal that really has none.", "A U can give moments to a compound with one d electron that really has none, as it does the metal SrVO₃, and VO₂, whose ions really pair."], "caution": "Some of these results are doubtful; see the notes after them.", "structure": {"cell": {"a": 8.203, "c": 7.111}, "sites": [["K", "3a", 0, 0, 0], ["Li", "18g", 0.3448, 0, 0.5], ["W", "3b", 0, 0, 0.5], ["O", "18h", 0.1196, 0.8804, 0.6503]], "relaxed_in": "r²SCAN+U (U = 3 eV on W)", "before_relaxation": {"source": "a calculated one, made by putting other elements into a structure from the Materials Project or the Crystallography Open Database and relaxing it with the learned potential PET-OMat", "space_group": "R-3m", "cell": {"a": 8.307, "c": 7.244}, "sites": [["K", "3a", 0, 0, 0], ["Li", "18g", 0.3439, 0, 0.5], ["W", "3b", 0, 0, 0.5], ["O", "18h", 0.1191, 0.8809, 0.6525]]}}, "values": {"formation_energy_eV_per_atom": -2.152, "energy_above_hull_meV_per_atom": 15, "band_gap_eV": 1.84, "gap_is_direct": false, "least_direct_gap_eV": 1.85, "density_g_per_cm3": 4.33, "volume_Å3_per_atom": 9.87, "magnetic_order": "ferromagnetic", "kind_of_order_is_decided_in_this_method": false, "net_moment_μB_per_formula_unit": 1.0, "band_gap_with_spin_orbit_eV": 1.68, "dimensions_of_bonding": 3, "is_polar": false, "nearest_neighbours_Å": {"Li–O": 1.92, "W–O": 2.01, "K–Li": 2.94}, "neighbours": {"K": "12 Li at 2.94 Å and 12 O (6 at 3.01 and 6 at 3.04 Å) [distorted KO₁₂ icosahedron]", "Li": "4 O (2 at 1.92 and 2 at 1.94 Å), 5 Li (2 at 2.38, 1 at 2.55 and 2 at 2.83 Å), 1 W at 2.83 Å and 2 K at 2.94 Å", "W": "6 O at 2.01 Å [WO₆ octahedron, angles 86 to 94°]", "O": "4 Li (2 at 1.92 and 2 at 1.94 Å), 1 W at 2.01 Å and 2 K at 3.01 and 3.04 Å"}, "shortest_distances_of_other_pairs_Å": {"K–W": 3.56}, "lowest_mixture_of_other_formulas": [{"formula": "Li6WO6", "space_group": "R-3", "share_of_atoms": 0.542, "formation_energy_eV_per_atom": -2.301, "structure_is_from": "OQMD"}, {"formula": "Li2O", "space_group": "Fm-3m", "share_of_atoms": 0.268, "formation_energy_eV_per_atom": -2.031, "structure_is_from": "the Materials Project"}, {"formula": "K4WO5", "space_group": "P-1", "share_of_atoms": 0.179, "formation_energy_eV_per_atom": -2.104, "structure_is_from": "the Materials Project"}, {"formula": "W", "share_of_atoms": 0.012}], "energy_above_that_mixture_meV_per_atom": 15}, "notes_on_the_results": {"notes": ["The lowest orders that were compared lie within 1 meV per magnetic atom of each other, so in this method the crystal would order only below about 10 K, if at all, unless other pairs of spins couple more strongly.", "Through its 4 O, Li shares edges with 3 Li and 1 W, and corners with 6 Li (Li–O–Li 95 to 136°) and 2 W. Through its 6 O, W shares edges with 6 Li, and corners with 12 Li. That count leaves out K.", "The lowest calculated mixture of competing phases rests on the fitted energy of W, with which that metal's compounds are usually off by 0.1 eV for each of its atoms, and seldom by over 0.3. Alloys and other metal-rich compounds of W are left out in r²SCAN+U, and one of them might lower the mixture.", "The magnetic order is undecided, since the lowest states are too close to rank with confidence.", "The gap depends on the order: in r²SCAN+U and on the same k-points, another state, with opposed spins and no net moment, has a gap that is 0.13 eV wider.", "Occupations of the d shells' natural orbitals, out of 1 for each spin, with U = 3 eV on W: W, majority 0.98, 0.38 × 2, 0.28 × 2 and minority 0.36 × 2, 0.26 × 2, 0.21.", "The electrons with a U may settle in several states, and this is the lowest that a search found in this cell.", "The band gap is indirect, from the zone-boundary point k = (0.5, 0, 0.5) to Γ. Both edges of the gap belong to the majority spin. The least direct gap within one spin lies at Γ. Here k is in the reciprocal axes of the conventional cell."]}, "run_times": {"relaxation_and_ground_state": ["r²SCAN+U single point, 2 runs (14 atoms, 80 k-points): 7 s (light settings) and 18 s (spin-polarised) on 4 vCPUs (Intel Xeon).", "r²SCAN+U search for the lowest filling of the orbitals, 2 runs (14 atoms, 3×3×3 k-mesh, spin-polarised, light settings): 6 to 21 s each on 4 vCPUs.", "r²SCAN+U single point, 8 runs (spin-polarised): from 9 s (14 atoms, 54 k-points, light settings) to 24 s (14 atoms, 7×7×7 k-mesh) on 4 vCPUs (Intel Xeon), summing to 2.0 min.", "r²SCAN+U single point, 6 runs (spin-polarised): from 10 s (28 atoms, 64 k-points, light settings) to 28 s (56 atoms, 108 k-points) on 16 vCPUs (Intel Xeon), summing to 89 s.", "r²SCAN+U relaxation (14 atoms, 80 k-points, spin-polarised, 6 steps): 15 s on 16 vCPUs (Intel Xeon).", "r²SCAN+U single point with band energies, 2 runs (14 atoms, 432 k-points, spin-polarised): 6 s (bands at 45 k-points) and 12 s (bands at 64 k-points) on 16 vCPUs.", "r²SCAN+U single point with band energies (14 atoms, 54 k-points, bands at 12 k-points, spin-polarised): 11 s on 4 vCPUs (Intel Xeon).", "r²SCAN+U+SOC single point with band energies, 2 runs (14 atoms, 54 k-points): 5 s (bands at 12 k-points) and 12 s (with a search for the band edges over many further k-points) on 16 vCPUs.", "Together these used 49 vCPU-minutes."]}}